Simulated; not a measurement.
{"formula": "CaAgInF6", "space_group": "P4_2nm", "property": "spin–orbit splittings at the band edges", "method": {"name": "r²SCAN with spin–orbit coupling", "program": "dft", "known_error": "In our tests on 11 semiconductors with no atom heavier than tellurium, r²SCAN's split-off energies were typically 5% under the measured ones (in Carrier and Wei, arXiv:cond-mat/0403409), while its gaps are usually too narrow, and its spin splittings have had only one test against measurement (Sakano et al., arXiv:1205.3005)."}, "notes": ["The bands, and so the gap, were made self-consistent with spin–orbit coupling, with no atom moved.", "Coordinates of k are in the reciprocal axes of the conventional cell.", "The remaining notes are on the crystal's structure and ground state.", "r²SCAN puts Cu's and Ag's filled d levels too high, so such a compound's gap is typically 1 to 2 eV too narrow, and can close."], "structure": {"cell": {"a": 5.205, "c": 10.516}, "sites": [["Ag", "2a", 0, 0, 0], ["Ca", "2a", 0, 0, 0.3303], ["In", "2a", 0, 0, 0.6659], ["F", "4c", 0.1777, 0.1777, 0.51], ["F", "4c", 0.1974, 0.1974, 0.8078], ["F", "4c", 0.2182, 0.2182, 0.179]], "relaxed_in": "r²SCAN", "starting_structure": "a calculated one from the Alexandria database"}, "values": {"r²SCAN_gap_without_the_coupling_eV": 2.5, "r²SCAN_gap_with_the_coupling_eV": 2.44, "valence_top_at": "near k = (0.5, 0.02, 0.5)", "conduction_bottom_at": "Γ", "valence_spin_splitting_meV": 4, "valence_spin_splitting_coefficient_α_eV_Å": 0.07, "conduction_spin_splitting_meV": 0, "conduction_spin_splitting_coefficient_α_eV_Å": "under 0.05"}, "ground_state": {"method": "r²SCAN", "program": "dft", "energy_above_hull_meV_per_atom": 37, "magnetic_order": "none"}, "notes_on_the_results": {"notes": ["Without the coupling, neither edge is a threefold level that lies clear of the other bands, so no split-off energy is given.", "Spins at the valence edge: the band's two branches lie 3.8 meV apart. The edge lies 0.025 Å⁻¹ from R, where time reversal makes them meet, and under 1 meV higher than the band there. Near R they part by 2αk, with a linear coefficient α of 0.07 eV Å along [0 1 0] and next to nothing across it. The spins keep mostly to one axis, along [1 0 0]. Their component along it makes up 100% of their squared length, with each direction of k weighted by its splitting squared. The points that are equivalent to it, or nearly, have other axes, and over them all the share is 50%. Rashba's pattern makes up 50% of the spins' squared length, with the same weights.", "Spins at the conduction edge: the band's two branches lie within 1 meV of each other. Near Γ they have no splitting that is linear in k, or one with a coefficient under 0.05 eV Å."]}, "run_times": {"this_property": ["r²SCAN+SOC single point with band energies (18 atoms, 36 k-points, with a search for the band edges over many further k-points): 78 s on 16 vCPUs (AMD EPYC)."]}}